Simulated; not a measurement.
{"formula": "BaMn2(PO4)2", "space_group": "R-3", "property": "refractive index and optical absorption", "method": {"name": "r²SCAN+U by independent particles, moved to HSE06's gap, without excitons, local fields, phonons or spin–orbit coupling", "program": "dft", "known_error": "We have no test on magnets, and in our tests on 54 other crystals with direct gaps over 1.2 eV, it missed the refractive index measured below the gap by 3% on average."}, "notes": ["In a magnet one shift for all transitions is crude, and those within an ion's own shell, which colour many such crystals, are missing.", "The onsets share the error of HSE06's gap. We have no test on such salts of divalent manganese, and in our tests on ten ionic halides without moments, to which it gave 4 to 6 eV, HSE06 was 1.1 to 2.6 eV narrower than the measured band gap.", "The remaining notes are on the crystal's structure and ground state.", "In our tests on oxides of divalent Mn or Ni, the gap in r²SCAN with a U was mostly too narrow, by up to 1.8 eV.", "r²SCAN+U can choose the wrong magnetic order, or give one to a crystal that really has none."], "structure": {"cell": {"a": 4.981, "c": 22.998}, "sites": [["Ba", "3a", 0, 0, 0], ["Mn", "6c", 0, 0, 0.1739], ["P", "6c", 0, 0, 0.4222], ["O", "6c", 0, 0, 0.3565], ["O", "18f", 0.0207, 0.3045, 0.555]], "relaxed_in": "r²SCAN+U (U = 1.7 eV on Mn)", "starting_structure": "a calculated one, made by putting other elements into a structure from the Materials Project or the Crystallography Open Database and relaxing it with the learned potential PET-OMat"}, "values": {"refractive_index_at_long_wavelengths": 1.73, "electronic_permittivity": 3.0, "refractive_index_at_589_nm": 1.75, "refractive_index_at_589_nm_by_polarisation": {"across c": 1.75, "along c": 1.74}, "birefringence_at_long_wavelengths": 0.01, "birefringence_at_589_nm": 0.01, "abbe_number": 60, "onset_of_direct_absorption_at_1_per_μm_eV": 6.02, "onset_above_band_gap_eV": 0.34, "onset_of_direct_absorption_at_10_per_μm_eV": 6.28, "direct_absorption_at_589_nm_per_μm": 0, "efficiency_of_an_ideal_solar_cell_0.5_μm_thick_by_direct_absorption_percent": 0.0}, "ground_state": {"method": "r²SCAN+U", "program": "dft", "energy_above_hull_meV_per_atom": 0, "magnetic_order": "antiferromagnetic"}, "notes_on_the_results": {"notes": ["Every transition is moved up by 1.04 eV, which makes the least direct gap 5.85 eV, as in HSE06. The band gap in HSE06 is 5.67 eV, and without phonons nothing is absorbed between the two.", "The transition across r²SCAN+U's least direct gap, at Γ, is weak: its Kane energy 2|p|²/m is 0.03 eV, as a mean over polarisations (0.04 across c and 0.00 along c). That is summed over the 2 transitions within about 0.03 eV of the lowest. The first transition at that point whose mean Kane energy is 1 eV or more lies 2.19 eV higher.", "The polarisations' onsets lie close together: their spread, from where one reaches 1 per μm to where all do, is 0.04 eV.", "Up to 13 eV, the mean ε₂, smoothed, has 5 peaks, of which the lowest in energy and the most prominent are 0.56 at 6.3 eV, 2.6 at 8.8 eV, 3.2 at 9.8 eV and 3.2 at 12.4 eV."]}, "run_times": {"this_property": ["HSE06 single point with band energies (13 atoms, 32 k-points, bands at 3 k-points, spin-polarised): 37 s on 16 vCPUs (AMD EPYC).", "r²SCAN+U single point with independent-particle optics, 2 runs (13 atoms, 256 k-points, spin-polarised): 24 s (1 k-point for the optics, 39 empty bands) and 5.6 min (53 empty bands) on 16 vCPUs (AMD EPYC).", "Together these used 1.8 vCPU-hours."]}}